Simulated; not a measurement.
{"formula": "Ga27As26N", "space_group": "P1", "property": "point defect", "of": {"defect": "O on N's site"}, "method": {"name": "r²SCAN supercell at one k-point, searched from several starting structures in PBEsol, corrected for its size, and set against HSE06's band edges", "program": "VASP 6.6.1, with our DFT code for the band edges and the permittivity, and pydefect 0.10.1 for the correction", "known_error": "Twenty donors' levels were 0.15 eV from measured ones on average, but the seven deeper than 0.1 eV were 0.4 off and the worst 1.4; formation energies were 0.5 eV off for Schottky and Frenkel pairs, nearly all in halides, and a like calculation of neutral oxygen vacancies was 0.8 eV off."}, "notes": ["Charges from +1 to −1 were calculated, in a supercell of 108 atoms whose images lie 13.8 Å apart. There, at one mean-value k-point, away from Γ, VASP relaxed eleven defect structures with PBEsol, and then, with r²SCAN, the best at each charge that the defect held. A relaxation stops, often at its first step in the second functional, once it is predicted to gain under 4 meV more in the first or 8 meV in the second, and that gain is counted. One that runs out of steps may have up to 50 meV left. The size correction (after Kumagai and Oba) uses a static permittivity of 14.1.", "But for a few atoms, the crystal's cell is nearly 27 copies of a smaller one. The smaller cell's bands and phonon branches are folded into this one's zone, so a gap may be direct, or a state or mode lie at Γ, only by that folding.", "N₂ and O₂ are taken as no richer than at 1000 K and 1 bar, and all else is at 0 K.", "Only the nearest neighbours are listed, so longer bonds may be left out."], "values": {"host_band_gap_eV": 1.07, "stable_charges": [1, -1], "transition_levels": [{"charges": "+1/-1", "above_valence_band_eV": 0.81, "below_conduction_band_eV": 0.26}], "formation_energy_with_fermi_level_at_valence_band_top_eV": {"+1": 0.16, "-1": 1.77}, "formation_energy_with_fermi_level_in_mid_gap_eV": 0.69, "growth_for_these_energies": {"favours_the_defect": "most", "chemical_potentials_from_elements_at_0_K_eV": {"O": -3.26, "N": -1.03}, "in_equilibrium_with": ["the phases into which the crystal would decompose, in its place", "solid GaN from the Materials Project", "solid GaO from our own calculations"]}}, "structure": {"cell": {"a": 6.882, "b": 13.181, "c": 14.335, "alpha": 67.9, "beta": 85.42, "gamma": 85.01}, "sites": [["Ga", "1a", 0, 0, 0], ["Ga", "1a", 0.0177, 0.1609, 0.4059], ["Ga", "1a", 0.0405, 0.0774, 0.6989], ["Ga", "1a", 0.1148, 0.2237, 0.1156], ["Ga", "1a", 0.1475, 0.2975, 0.8168], ["Ga", "1a", 0.1812, 0.3713, 0.5194], ["Ga", "1a", 0.2198, 0.4449, 0.2231], ["Ga", "1a", 0.2599, 0.5225, 0.9256], ["Ga", "1a", 0.2938, 0.5942, 0.6295], ["Ga", "1a", 0.3386, 0.6636, 0.334], ["Ga", "1a", 0.3704, 0.7435, 0.0373], ["Ga", "1a", 0.4067, 0.8224, 0.7366], ["Ga", "1a", 0.4372, 0.8952, 0.4421], ["Ga", "1a", 0.482, 0.9686, 0.1477], ["Ga", "1a", 0.5194, 0.041, 0.8449], ["Ga", "1a", 0.573, 0.1292, 0.5289], ["Ga", "1a", 0.605, 0.1901, 0.2831], ["Ga", "1a", 0.6293, 0.2587, 0.9705], ["Ga", "1a", 0.6667, 0.3339, 0.6692], ["Ga", "1a", 0.7044, 0.3786, 0.3759], ["Ga", "1a", 0.7416, 0.4822, 0.0754], ["Ga", "1a", 0.7755, 0.5571, 0.7779], ["Ga", "1a", 0.8087, 0.6281, 0.4793], ["Ga", "1a", 0.8485, 0.6998, 0.1887], ["Ga", "1a", 0.8888, 0.7797, 0.8882], ["Ga", "1a", 0.9213, 0.8525, 0.5898], ["Ga", "1a", 0.9612, 0.9253, 0.2972], ["As", "1a", 0.0252, 0.804, 0.0298], ["As", "1a", 0.0615, 0.8817, 0.7291], ["As", "1a", 0.0897, 0.9627, 0.4333], ["As", "1a", 0.1371, 0.0294, 0.1391], ["As", "1a", 0.1745, 0.1032, 0.8408], ["As", "1a", 0.2103, 0.1797, 0.5378], ["As", "1a", 0.2466, 0.2488, 0.259], ["As", "1a", 0.2868, 0.3262, 0.9562], ["As", "1a", 0.3226, 0.3991, 0.6586], ["As", "1a", 0.368, 0.4664, 0.363], ["As", "1a", 0.3983, 0.5482, 0.066], ["As", "1a", 0.4342, 0.6257, 0.7666], ["As", "1a", 0.4671, 0.6983, 0.4716], ["As", "1a", 0.5096, 0.7718, 0.1768], ["As", "1a", 0.5456, 0.8452, 0.8783], ["As", "1a", 0.5833, 0.927, 0.577], ["As", "1a", 0.6216, 0.9983, 0.2883], ["As", "1a", 0.6572, 0.0671, 0.9875], ["As", "1a", 0.6947, 0.1435, 0.6832], ["As", "1a", 0.7669, 0.2855, 0.1136], ["As", "1a", 0.8032, 0.3612, 0.8104], ["As", "1a", 0.836, 0.4308, 0.5079], ["As", "1a", 0.8742, 0.5021, 0.2193], ["As", "1a", 0.9155, 0.5848, 0.917], ["As", "1a", 0.9494, 0.6567, 0.6188], ["As", "1a", 0.9932, 0.7295, 0.3248], ["N", "1a", 0.7264, 0.2146, 0.3984]], "relaxed_in": "r²SCAN", "starting_structure": "a calculated one from the Open Quantum Materials Database"}, "ground_state": {"method": "r²SCAN", "program": "our DFT code", "energy_above_hull_meV_per_atom": 28, "magnetic_order": "none"}, "notes_on_the_results": {"notes": ["Aligned by the mean electrostatic potential, HSE06's valence-band top lies 0.16 eV below r²SCAN's, and its conduction-band bottom 0.25 eV above r²SCAN's, whose gap is 0.65 eV with the supercell's settings. Unless it is said below, a deep level stays put while those edges move, so its depth changes by that edge's shift.", "The level (+1/−1) takes more than one electron at once (negative U), and there the charge 0 lies 0.10 eV higher with its electron self-trapped (and its self-interaction taken out).", "At a charge of +1, it has 4 Ga at 2.13 to 2.21 Å, where N had 4 Ga at 2.05 Å. At a charge of −1, it has 3 Ga at 1.93 to 2.07 Å, where N had 4 Ga at 2.05 Å (of which 1 Ga is now 2.99 Å away), and lies 0.8 Å off the site.", "These energies put the crystal 28 meV per atom above its competing phases of other formulas, which is within the functional's error, so it is taken as level with them, which narrows the chemical potentials' range or fixes them.", "The following capture's numbers are only for information, and aren't settled, since one of its two states is never stable. At a charge of 0 the defect can capture a hole from the valence-band top, which frees 0.91 eV. The atoms then move, by 4.6 amu^½ Å in mass-weighted distance, and give 0.26 eV to phonons, so the emission peaks at 0.65 eV. By the forces that set off that motion, the phonons' mean energy is 29 meV, and so the Huang–Rhys factor is 8.8. That makes the band 0.21 eV wide at half its height in the cold, and 0.29 eV at 300 K. The two states' parabolas cross 0.41 eV up, which is the classical barrier to capture without light. Any error in HSE06's gap passes into these energies. This capture is at the level (+1/0), 0.91 eV above the valence-band top and 0.16 eV below the conduction-band bottom. That isn't among the levels above, since the state at a charge of 0 misses being stable by 0.10 eV where it comes nearest. In that state the electron traps itself. 34% of its orbital is on one Ga, with 8% on one O and 19% in all on three As nearby. The Ga's bond to O, of 2.21 Å, lengthens by 0.75 Å, and its 3 bonds to As, of 2.47 Å, shorten by 0.02 Å. The Ga moves 0.24 Å relative to those neighbours.", "With the Fermi level at the valence-band top, the formation energy is 1.07 eV at a charge of 0. By these runs that charge is never stable.", "The remaining notes are on the crystal's structure and ground state.", "At its size, the gap in r²SCAN is typically 20 to 40% too narrow, by our tests, and can be under half the real one."]}, "run_times": {"this_property": ["Our DFT code, r²SCAN single point (54 atoms, 12 k-points): 3.2 min on 4 vCPUs (Intel Xeon Platinum 8375C).", "Our DFT code, HSE06 single point (54 atoms, 4 k-points): 11 min on 32 vCPUs (AMD EPYC).", "Our DFT code, r²SCAN single point with band energies (54 atoms, 20 k-points, bands at 4 k-points): 61 s on 16 vCPUs (AMD EPYC).", "Our DFT code, r²SCAN DFPT Γ-point phonons, permittivity and Born charges with their ground state (54 atoms, 36 k-points, further k-points of its own for the field's response): 2.4 h on 16 vCPUs (AMD EPYC).", "pydefect, finite-size charge corrections, 13 runs: 2 to 3 s each on 4 vCPUs, summing to 28 s.", "Its runs, timed or not, include those on the perfect crystal, and any on an element, but not those behind its hull of competing phases."]}}